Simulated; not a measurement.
{"formula": "Bi(HSeO3)(SeO3)", "space_group": "Cc", "property": "electric field gradients and quadrupole couplings", "method": {"name": "r²SCAN+rVV10", "program": "dft", "known_error": "In our tests on 74 crystals, 83 quadrupole couplings of various elements lay typically 10% from the measured ones, and within 25% four times in five, though small ones can be far off."}, "notes": ["The gradients are for atoms at rest. Vzz is the tensor's principal value of largest size. A coupling is the size of eQVzz/h, for the isotope's tabulated quadrupole moment Q (Stone, IAEA, INDC(NDS)-0833, 2021, and for Bi arXiv:2503.19488). A site's number counts its element's sites in the structure's order. The gradients are calculated with harder PAW data than usual, which can change the gradients at elements other than Bi by about a tenth.", "Spin–orbit coupling is left out, which can move the gradients at and beside Bi. In our tests it moved some heavy elements' by next to nothing, and Bi's in Bi₂Se₃ by over half.", "Our tests had no ²H. Where water or a CH₃, NH₃ or NH₄ group turns, a measured coupling is an average, and can be far smaller.", "The remaining notes are on the crystal's structure and ground state.", "Without spin–orbit coupling, a wide gap in r²SCAN+rVV10 of an oxide of Bi is typically within about 10% of the measured edge of absorption.", "With spin–orbit coupling a gap in r²SCAN+rVV10 is usually too narrow, so it needn't be nearer the real one than the gap without."], "caution": "Some of these results are doubtful; see the notes after them.", "values": {"sites": {"Bi": {"Vzz_1e21_V_per_m2": -35.2, "asymmetry": 0.19, "Vzz_axis": "towards a neighbouring O", "isotope": "209Bi", "quadrupole_coupling_size_MHz": 359, "highest_NQR_line_MHz": 59.7}, "H": {"Vzz_1e21_V_per_m2": 2.8, "asymmetry": 0.15, "isotope": "2H", "quadrupole_coupling_size_MHz": 0.193, "highest_NQR_line_MHz": 0.152}, "Se1": {"Vzz_1e21_V_per_m2": -35.7, "asymmetry": 0.21}, "Se2": {"Vzz_1e21_V_per_m2": -35.2, "asymmetry": 0.2}, "O1": {"Vzz_1e21_V_per_m2": 14.1, "asymmetry": 0.26, "isotope": "17O", "quadrupole_coupling_size_MHz": 8.75, "highest_NQR_line_MHz": 2.59}, "O2": {"Vzz_1e21_V_per_m2": 12.7, "asymmetry": 0.24, "isotope": "17O", "quadrupole_coupling_size_MHz": 7.88, "highest_NQR_line_MHz": 2.34}, "O3": {"Vzz_1e21_V_per_m2": 13.4, "asymmetry": 0.31, "isotope": "17O", "quadrupole_coupling_size_MHz": 8.3, "highest_NQR_line_MHz": 2.44}, "O4": {"Vzz_1e21_V_per_m2": 13.1, "asymmetry": 0.47, "isotope": "17O", "quadrupole_coupling_size_MHz": 8.12, "highest_NQR_line_MHz": 2.34}, "O5": {"Vzz_1e21_V_per_m2": 13.3, "asymmetry": 0.49, "isotope": "17O", "quadrupole_coupling_size_MHz": 8.26, "highest_NQR_line_MHz": 2.38}, "O6": {"Vzz_1e21_V_per_m2": -13.6, "asymmetry": 0.86, "isotope": "17O", "quadrupole_coupling_size_MHz": 8.39, "highest_NQR_line_MHz": 2.27}}}, "structure": {"cell": {"a": 5.585, "b": 6.73, "c": 15.044, "beta": 90.17}, "sites": [["Bi", "4a", 0, 0.2058, 0], ["H", "4a", -0.0855, -0.1336, 0.7089], ["Se", "4a", 0.4789, 0.1176, 0.1334], ["Se", "4a", 0.4879, 0.2472, 0.8471], ["O", "4a", 0.2166, 0.153, 0.4047], ["O", "4a", 0.2423, 0.2562, 0.6289], ["O", "4a", 0.2517, 0.3504, 0.9012], ["O", "4a", 0.2737, 0.2976, 0.1124], ["O", "4a", 0.4689, 0.0258, 0.0249], ["O", "4a", 0.5017, 0.4244, 0.7607]], "relaxed_in": "r²SCAN+rVV10", "starting_structure": "a calculated one from the Materials Project"}, "ground_state": {"method": "r²SCAN+rVV10", "program": "dft", "energy_above_hull_meV_per_atom": 7, "magnetic_order": "none"}, "notes_on_the_results": {"notes": ["By Löwdin's projections, Bi's p orbital along the axis of Vzz holds 0.58 electrons, and the two across it 0.49 each on average. These counts move charge from anions to cations, so they compare only between sites with like neighbours, and to about 0.03 electron. In our tests an imbalance of under 0.2 electron followed the gradient poorly.", "Where the asymmetry is near 1, Vzz's sign and axis say little."]}, "run_times": {"this_property": ["r²SCAN+rVV10 single point with electric field gradients (20 atoms, 144 k-points, 800 eV cutoff): 52 s on 16 vCPUs (AMD EPYC).", "r²SCAN+rVV10 single point (20 atoms, 144 k-points): 24 s on 16 vCPUs (AMD EPYC).", "Together these used 20 vCPU-minutes."]}}